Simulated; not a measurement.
{"series": "Core levels of the products of the adsorption of HCl on hydroxylated (0001) faces of semiconductors", "what_changes": "the compound", "about": "These values are gathered from the members' own records, and the series may have further members that aren't given here. A pair of members is compared in the methods that have both. The methods disagree on it if two put it in opposite orders, each by more than any stated margin, and it's otherwise too close to tell if one is within that margin. Signs are counted likewise. A percentage is null where the mean size is within the margin. Agreement between methods doesn't show that they're right.", "quantities": [{"quantity": "Cl 2p3/2 binding energy from the clean face's vacuum level, in eV", "methods_and_checks": ["Plane-wave PAW DFT in VASP 6.6.1, as the difference of total energies with and without a core hole, corrected on a surface for the hole's periodic images. Each functional takes the same structure, which r²SCAN+rVV10 in our DFT code relaxed, mostly from a learned potential's proposal. Each element's binding energies are tied to one measured line, so the functionals' agreement on their size shows little, and it's their changes between members that test them. The runs have a frozen core, and on our test molecules r²SCAN's 2p shifts of Al, Si, P and S were on average 6 to 7% larger than all-electron PySCF's, by up to 0.6 eV, and some metals' were off by as large a share or more. A small shift whose initial- and final-state parts nearly cancel can be off by a larger one. A member with unlike atoms of an element gives the sort that its note names. Unless the quantity names an element, that atom can be of another element from one member to the next, as the one that binds comes first. Outside metals each face has its own zero, its vacuum level, so a change of binding energy between faces includes that of their potentials, and spectra wouldn't show it as it stands. Members can differ in their site and coverage, and their own records have the known errors."], "members": [{"member": "AlN(0001), with OH on three in four of the top Al atoms and H₂O on the rest", "note": "2p3/2 of Cl (which has no bond to the surface); its own record has a doubt; its sort is unchecked against measurements", "r²SCAN": 202.62, "HSE06": 202.56, "PBEsol": 202.71}, {"member": "hydroxylated wurtzite ZnO(0001), with 5.6 bridging OH per nm²", "note": "2p3/2 of Cl, bonded to 2 Zn of the surface; its own record has a doubt; its sort is unchecked against measurements", "r²SCAN": 201.89, "HSE06": 201.87, "PBEsol": 201.92}], "agreement": {"margin": 0.1, "all methods": {"on_each_member's_sign": {"agree": 2, "disagree": 0}, "on_each_pair's_order": {"agree": 1, "disagree": 0}}, "HSE06 against r²SCAN": {"on_each_member's_sign": {"agree": 2, "disagree": 0}, "on_each_pair's_order": {"agree": 1, "disagree": 0}, "mean_difference": -0.04, "mean_absolute_difference_as_percent_of_the_mean_size": 0.0, "mean_absolute_difference_in_changes_between_members_as_percent_of_their_mean_size": 5.5}, "PBEsol against r²SCAN": {"on_each_member's_sign": {"agree": 2, "disagree": 0}, "on_each_pair's_order": {"agree": 1, "disagree": 0}, "mean_difference": 0.06, "mean_absolute_difference_as_percent_of_the_mean_size": 0.0, "mean_absolute_difference_in_changes_between_members_as_percent_of_their_mean_size": 8.2}}}, {"quantity": "shift from free HCl's Cl bonded to H, in eV", "methods_and_checks": ["Plane-wave PAW DFT in VASP 6.6.1, as the difference of total energies with and without a core hole, corrected on a surface for the hole's periodic images. Each functional takes the same structure, which r²SCAN+rVV10 in our DFT code relaxed, mostly from a learned potential's proposal. Each element's binding energies are tied to one measured line, so the functionals' agreement on their size shows little, and it's their changes between members that test them. The runs have a frozen core, and on our test molecules r²SCAN's 2p shifts of Al, Si, P and S were on average 6 to 7% larger than all-electron PySCF's, by up to 0.6 eV, and some metals' were off by as large a share or more. A small shift whose initial- and final-state parts nearly cancel can be off by a larger one. A member with unlike atoms of an element gives the sort that its note names. Unless the quantity names an element, that atom can be of another element from one member to the next, as the one that binds comes first. Outside metals each face has its own zero, its vacuum level, so a change of binding energy between faces includes that of their potentials, and spectra wouldn't show it as it stands. Members can differ in their site and coverage, and their own records have the known errors."], "members": [{"member": "AlN(0001), with OH on three in four of the top Al atoms and H₂O on the rest", "note": "2p3/2 of Cl (which has no bond to the surface); counted from free HCl's Cl bonded to H; its own record has a doubt; its sort is unchecked against measurements", "r²SCAN": -4.77, "HSE06": -4.83, "PBEsol": -4.68}, {"member": "hydroxylated wurtzite ZnO(0001), with 5.6 bridging OH per nm²", "note": "2p3/2 of Cl, bonded to 2 Zn of the surface; counted from free HCl's Cl bonded to H; its own record has a doubt; its sort is unchecked against measurements", "r²SCAN": -5.5, "HSE06": -5.52, "PBEsol": -5.47}], "agreement": {"margin": 0.1, "all methods": {"on_each_member's_sign": {"agree": 2, "disagree": 0}, "on_each_pair's_order": {"agree": 1, "disagree": 0}}, "HSE06 against r²SCAN": {"on_each_member's_sign": {"agree": 2, "disagree": 0}, "on_each_pair's_order": {"agree": 1, "disagree": 0}, "mean_difference": -0.04, "mean_absolute_difference_as_percent_of_the_mean_size": 0.8, "mean_absolute_difference_in_changes_between_members_as_percent_of_their_mean_size": 5.5}, "PBEsol against r²SCAN": {"on_each_member's_sign": {"agree": 2, "disagree": 0}, "on_each_pair's_order": {"agree": 1, "disagree": 0}, "mean_difference": 0.06, "mean_absolute_difference_as_percent_of_the_mean_size": 1.2, "mean_absolute_difference_in_changes_between_members_as_percent_of_their_mean_size": 8.2}}}]}